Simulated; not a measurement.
{"formula": "CaZn3Al4", "space_group": "P4/mmm", "property": "relaxed structure and formation energy", "method": {"name": "r²SCAN", "program": "dft", "known_error": "On alloys and other crystals with few anions or none in our tests, it missed measured formation enthalpies by 0.05 eV per atom and volumes by 1.5% on average. Its competing phases and elements may have used any of our builds. Put on one zero, their energies agreed within 0.13 meV per atom in nine of ten, but about one magnetic run in fifty ended in another state."}, "notes": ["A learned potential took the relaxation's first steps, and DFT finished it. No distortion of lower symmetry was looked for, except any that an order of spins or orbitals brings, so the crystal may be unstable against one.", "The hull is built from a list of measured and predicted phases of these elements, in the same method. Most of those were relaxed by a learned potential and then loosely by DFT, which in a few left the potential's cell as it was.", "The states at the Fermi level are averaged over about 0.1 eV.", "A label such as Zn1 counts that element's sites, in the structure's order.", "The formation energy is relative to fcc Ca, hcp Zn and fcc Al.", "Our list of phases has no other structure of this formula, so none was compared."], "structure": {"cell": {"a": 4.19, "c": 8.38}, "sites": [["Ca", "1a", 0, 0, 0], ["Zn", "1b", 0, 0, 0.5], ["Zn", "2h", 0.5, 0.5, 0.1444], ["Al", "4i", 0, 0.5, 0.3215]], "relaxed_in": "r²SCAN", "before_relaxation": {"source": "a calculated one from the Alexandria database", "space_group": "P4/mmm", "cell": {"a": 4.287, "c": 8.271}, "sites": [["Ca", "1a", 0, 0, 0], ["Zn", "1b", 0, 0, 0.5], ["Zn", "2h", 0.5, 0.5, 0.1476], ["Al", "4i", 0, 0.5, 0.324]]}}, "values": {"formation_energy_eV_per_atom": -0.203, "energy_above_hull_meV_per_atom": 20, "cohesive_energy_eV_per_atom": 2.81, "band_gap_eV": 0.0, "states_at_fermi_level_per_eV_per_atom": 0.27, "unenhanced_sommerfeld_coefficient_mJ_per_K2_per_mol_of_atoms": 0.64, "density_g_per_cm3": 3.88, "volume_Å3_per_atom": 18.39, "magnetic_order": "none", "dimensions_of_bonding": 3, "is_polar": false, "nearest_neighbours_Å": {"Zn–Zn": 2.42, "Zn–Al": 2.57, "Ca–Zn": 3.2}, "neighbours": {"Ca": "8 Zn at 3.20 Å and 8 Al at 3.41 Å", "Zn1": "8 Al at 2.57 Å [cube]", "Zn2": "1 Zn at 2.42 Å, 4 Al at 2.57 Å and 4 Ca at 3.20 Å", "Al": "4 Zn at 2.57 Å, 5 Al (4 at 2.96 and 1 at 2.99 Å) and 2 Ca at 3.41 Å"}, "lowest_mixture_of_other_formulas": [{"formula": "CaZn2Al2", "space_group": "I4/mmm", "share_of_atoms": 0.567, "formation_energy_eV_per_atom": -0.338, "structure_is_from": "the Materials Project"}, {"formula": "Al", "share_of_atoms": 0.273}, {"formula": "Ca4Zn51", "space_group": "R-3", "share_of_atoms": 0.16, "formation_energy_eV_per_atom": -0.196, "structure_is_from": "the Materials Project"}], "energy_above_that_mixture_meV_per_atom": 20}, "notes_on_the_results": {"notes": ["No lower state came from starting with parallel spins."]}, "run_times": {"relaxation_and_ground_state": ["The learned potential PET-MAD, first guess at the structure, which DFT may not use (8 atoms): 12 s on 4 vCPUs (AMD EPYC).", "r²SCAN single point, 5 runs (8 atoms): from 6 s (64 k-points, spin-polarised) to 10 s (216 k-points, spin-polarised, light settings) on 4 vCPUs (AMD EPYC), summing to 40 s.", "r²SCAN relaxation (8 atoms, 294 k-points, 5 steps): 13 s on 4 vCPUs (AMD EPYC).", "r²SCAN relaxation (8 atoms, 576 k-points, 5 steps): 11 s on 16 vCPUs (AMD EPYC).", "r²SCAN single point with band energies (8 atoms, 294 k-points, bands at 160 k-points): 11 s on 4 vCPUs (AMD EPYC).", "Together these used 8.0 vCPU-minutes."]}}